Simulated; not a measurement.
{"formula": "RbK3Zn2Sn2", "space_group": "Pm", "property": "relaxed structure and formation energy", "method": {"name": "r²SCAN", "program": "dft", "known_error": "On alloys and other crystals with few anions or none in our tests, it missed measured formation enthalpies by 0.05 eV per atom and volumes by 1.5% on average. Its competing phases and elements may have used any of our builds. Put on one zero, their energies agreed within 0.13 meV per atom in nine of ten, but about one magnetic run in fifty ended in another state."}, "notes": ["A learned potential took the relaxation's first steps, and DFT finished it. No distortion of lower symmetry was looked for, except any that an order of spins or orbitals brings, so the crystal may be unstable against one.", "The values with spin–orbit coupling rest on a further run, with no atom moved. All the others leave it out.", "The hull is built from a list of measured and predicted phases of these elements, in the same method. Most of those were relaxed by a learned potential and then loosely by DFT, which in a few left the potential's cell as it was.", "A label such as K1 counts that element's sites, in the structure's order.", "The formation energy is relative to bcc Rb, bcc K, hcp Zn and grey Sn.", "Our list of phases has no other structure of this formula, so none was compared."], "caution": "Some of these results are doubtful; see the notes after them.", "structure": {"cell": {"a": 6.742, "b": 6.436, "c": 7.023, "beta": 106.59}, "sites": [["Rb", "1a", 0, 0, 0], ["K", "1a", 0.3416, 0, 0.6668], ["K", "1b", 0.0581, 0.5, 0.3557], ["K", "1b", 0.7146, 0.5, 0.686], ["Zn", "2c", 0.5327, 0.2501, 0.1769], ["Sn", "1a", 0.7667, 0, 0.4323], ["Sn", "1b", 0.2917, 0.5, 0.9267]], "relaxed_in": "r²SCAN", "before_relaxation": {"source": "a calculated one from the Open Quantum Materials Database", "space_group": "Pm", "cell": {"a": 6.856, "b": 6.515, "c": 6.968, "beta": 106.59}, "sites": [["Rb", "1a", 0, 0, 0], ["K", "1a", 0.3413, 0, 0.6606], ["K", "1b", 0.0384, 0.5, 0.3533], ["K", "1b", 0.6949, 0.5, 0.6873], ["Zn", "2c", 0.5231, 0.2502, 0.174], ["Sn", "1a", 0.7652, 0, 0.4315], ["Sn", "1b", 0.273, 0.5, 0.9228]]}}, "values": {"formation_energy_eV_per_atom": -0.244, "energy_above_hull_meV_per_atom": 2, "cohesive_energy_eV_per_atom": 1.84, "band_gap_eV": 0.48, "gap_is_direct": false, "least_direct_gap_eV": 0.74, "density_g_per_cm3": 3.25, "volume_Å3_per_atom": 36.51, "magnetic_order": "none", "formation_energy_with_spin_orbit_eV_per_atom": -0.245, "band_gap_with_spin_orbit_eV": 0.49, "least_direct_gap_with_spin_orbit_eV": 0.75, "dimensions_of_bonding": 3, "is_polar": true, "nearest_neighbours_Å": {"Zn–Sn": 2.59, "K–Sn": 3.69, "K–K": 3.72, "Rb–K": 3.72}, "neighbours": {"Rb": "7 K at 3.72 to 4.59 Å, 4 Sn (1 at 3.80, 1 at 3.85 and 2 at 3.88 Å) and 4 Zn (2 at 3.81 and 2 at 4.04 Å)", "K1": "4 Sn (1 at 3.69, 1 at 3.75 and 2 at 3.76 Å), 3 Rb (1 at 3.72, 1 at 4.39 and 1 at 4.59 Å), 2 Zn at 3.80 Å and 4 K (2 at 4.05 and 2 at 4.06 Å) [2 more Zn at 4.32 Å]", "K2": "5 K at 3.72 to 4.61 Å, 4 Zn (2 at 3.77 and 2 at 4.09 Å), 4 Sn (1 at 3.78, 1 at 3.87 and 2 at 3.89 Å) and 2 Rb at 4.02 Å", "K3": "4 Sn (1 at 3.71, 2 at 3.74 and 1 at 3.77 Å), 5 K at 3.72 to 4.61 Å, 2 Zn at 3.79 Å and 2 Rb at 4.06 Å [2 more Zn at 4.29 Å]", "Zn": "2 Sn at 2.59 Å (178° apart), 2 Zn at 3.22 Å, 4 K at 3.77 to 4.09 Å and 2 Rb at 3.81 and 4.04 Å", "Sn1 and Sn2": "2 Zn at 2.59 Å (77° apart), 6 K at 3.69 to 3.89 Å and 2 Rb at 3.80 to 3.88 Å"}, "lowest_mixture_of_other_formulas": [{"formula": "K2ZnSn", "space_group": "Cmcm", "share_of_atoms": 0.75, "formation_energy_eV_per_atom": -0.251, "structure_is_by_analogy": true}, {"formula": "Rb2ZnSn", "space_group": "Cmcm", "share_of_atoms": 0.25, "formation_energy_eV_per_atom": -0.234, "structure_is_from": "OQMD"}], "energy_above_that_mixture_meV_per_atom": 2}, "notes_on_the_results": {"notes": ["With a gap as narrow as this crystal's, r²SCAN can put the wrong valley lowest, as it does in Ge.", "No moments survive from a start with parallel spins.", "The band gap is indirect, from the zone-boundary point k = (0.5, 0, −0.5) to a point near k = (0.04, 0, 0.04). The least direct gap lies at Γ. Here k is in the reciprocal axes of the conventional cell.", "In r²SCAN, a gap as narrow as this crystal's is often half the real one, or less."]}, "run_times": {"relaxation_and_ground_state": ["The learned potential PET-MAD, first guess at the structure, which DFT may not use (8 atoms): 10 s on 4 vCPUs (Intel Xeon).", "r²SCAN single point, 3 runs (8 atoms): from 14 s (40 k-points) to 30 s (192 k-points) on 4 vCPUs (Intel Xeon), summing to 72 s.", "r²SCAN relaxation, 2 runs (8 atoms): 7 s (150 k-points, 2 steps) and 14 s (72 k-points, 6 steps) on 16 vCPUs.", "r²SCAN single point with band energies (8 atoms, 80 k-points, bands at 151 k-points): 10 s on 16 vCPUs (AMD EPYC).", "r²SCAN single point with band energies, 2 runs (8 atoms, 80 k-points): 23 s (bands at 11 k-points) and 24 s (bands at 10 k-points) on 4 vCPUs (Intel Xeon).", "r²SCAN+SOC single point with band energies (8 atoms, 40 k-points, bands at 15 k-points): 25 s on 16 vCPUs (Intel Xeon).", "Together these used 24 vCPU-minutes."]}}